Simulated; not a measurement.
{"material": "amorphous Sn₁₀Si₅S₈₅", "nominal_atomic_percent": {"S": 85.0, "Si": 5.0, "Sn": 10.0}, "how_its_cells_were_made": "A learned potential (a NEP) cooled 6 melts of about 100 atoms (starting temperature 1200 K) at 0.7 K/ps, under 0.3 GPa, and another, PET-MAD, annealed them. VASP, in r²SCAN+rVV10 without spin, then relaxed each glass's atoms and volume at 0 K. The melts were cooled under a load, which was chosen to bring six trial glasses near their measured densities. So fast a quench leaves more disorder than a real glass has, and the composition may really crystallise or unmix.", "cell": "Number 3 of 6. One cell's values scatter about the glass's.", "atoms_in_the_cell": {"S": 85, "Si": 5, "Sn": 10}, "structure": {"method": "A learned potential's quench, last relaxed in r²SCAN+rVV10 by our DFT code.", "cubic_cell_side_angstrom": 13.826, "positions_angstrom": {"S": [[12.18, 5.77, 7.92], [0.17, 5.52, 12.01], [6.3, 13.48, 1.22], [11.58, 12.09, 7.46], [9.21, 2.12, 10.65], [1.25, 8.91, 11.91], [8.94, 9.75, 12.68], [11.98, 12.08, 2.25], [11.17, 4.42, 5.12], [8.63, 9.42, 0.84], [9.16, 12.34, 4.94], [4.52, 10.9, 13.25], [0.53, 6.23, 3.85], [9.02, 0.92, 7.07], [3.9, 3.28, 8.01], [12.29, 11.73, 11.86], [1.34, 11.02, 7.1], [6.15, 3.28, 1.17], [0.51, 1.0, 0.71], [5.35, 6.24, 13.66], [8.55, 1.68, 3.71], [1.56, 6.58, 7.89], [9.74, 8.85, 4.8], [2.62, 7.51, 1.26], [12.71, 4.45, 6.49], [6.51, 10.58, 6.02], [6.05, 3.76, 4.45], [12.0, 0.79, 5.28], [11.62, 8.23, 10.26], [7.92, 5.31, 7.12], [3.25, 5.12, 5.25], [4.78, 9.79, 3.16], [3.52, 1.12, 2.3], [1.16, 11.69, 0.61], [2.11, 4.2, 1.26], [11.04, 2.02, 1.56], [8.43, 5.24, 11.71], [11.6, 8.71, 4.1], [9.93, 8.56, 6.85], [13.82, 3.49, 12.39], [6.94, 4.44, 8.68], [13.59, 11.38, 10.33], [7.76, 12.59, 9.48], [8.02, 3.23, 11.9], [8.55, 4.76, 3.18], [9.61, 0.74, 0.97], [3.08, 0.07, 12.42], [0.96, 0.93, 7.4], [0.13, 9.53, 7.79], [8.73, 10.79, 9.6], [11.07, 4.59, 9.29], [3.95, 8.82, 4.73], [4.24, 7.85, 13.77], [12.28, 8.37, 0.44], [1.23, 2.5, 11.08], [5.9, 2.78, 8.03], [0.56, 2.71, 3.65], [5.93, 0.16, 5.19], [12.43, 4.88, 1.5], [7.14, 13.18, 11.36], [7.37, 9.22, 9.65], [4.56, 4.81, 3.65], [3.95, 13.59, 8.39], [6.64, 6.68, 6.26], [3.06, 3.27, 6.13], [4.68, 5.13, 11.79], [0.6, 7.9, 6.62], [10.27, 13.76, 12.98], [10.82, 1.51, 11.8], [4.57, 10.05, 6.36], [10.06, 5.67, 12.91], [9.3, 6.54, 2.75], [3.6, 6.9, 7.91], [3.28, 6.34, 11.08], [3.97, 11.68, 3.28], [8.01, 4.01, 1.26], [1.99, 0.23, 8.99], [4.0, 7.79, 9.73], [0.6, 9.57, 3.11], [0.93, 13.06, 3.88], [6.95, 11.86, 2.35], [8.82, 11.22, 1.81], [3.09, 2.11, 11.98], [1.55, 10.78, 11.2], [4.21, 11.69, 9.12]], "Si": [[8.03, 0.32, 5.24], [0.42, 4.62, 2.52], [0.18, 11.53, 2.56], [10.47, 13.4, 6.23], [1.73, 2.2, 1.89]], "Sn": [[11.83, 6.21, 3.53], [7.51, 8.74, 7.25], [3.66, 12.63, 1.01], [11.38, 9.48, 12.33], [11.74, 5.98, 11.16], [4.84, 12.38, 11.39], [0.84, 9.12, 0.57], [6.16, 1.53, 3.08], [13.65, 12.84, 6.31], [12.73, 0.57, 2.69]]}}, "density": {"method": "The volume that VASP's r²SCAN+rVV10 gave after the learned potential's quench.", "known_error": "It was about 4% under the measured density in 32 chalcogenide glasses and films.", "g_per_cm3": 2.55}, "thermal_conductivity": {"method": "Calculated by the harmonic theory of Allen and Feldman, in r²SCAN+rVV10 without spin, by our plane-wave PAW DFT code. That relaxed the cell's atoms again at its volume, to 0.003 eV/Å, and found its force constants by perturbation theory, at 300 eV and Γ. They were interpolated to 4×4×4 wavevectors. The long-ranged forces of the Born charges are left out in this cell, where the filled and empty levels at that k-point, which may be a defect's, lie within 0.5 eV, and the levels there are smeared by 0.05 eV. A mode's diffusivity sums its couplings to the others by the heat flux, and we gave that sum's delta function a Gaussian's standard deviation of 0.65 meV, which is four spacings of the lower half of the modes. The modes have Bose–Einstein statistics, and the structure is frozen at every temperature. Anharmonicity, the long free paths of sound waves, any electrons' heat and a film's interfaces are left out.", "known_error": "It usually reads low, and it failed its check on changes. For about 35 chalcogenide glasses and films at room temperature, it gave a median of about 0.75 of the measured value, and 0.6 to 1.15 for eight in ten. Most bulk selenides read about 0.7, as did Ge₂Sb₂Te₅, the best-measured film, while one laboratory's films and two Te-rich glasses mostly read high. It followed the changes among bulk Ge–Ga–Se glasses, but among like tellurides it did worse than assuming none. Other temperatures are unchecked, and many such glasses soften or crystallise below 600 K.", "at_300_k_w_per_m_k": 0.174, "along_x_y_and_z_at_300_k_w_per_m_k": [0.188, 0.164, 0.171], "by_temperature_w_per_m_k": {"100 K": 0.153, "150 K": 0.165, "200 K": 0.17, "250 K": 0.173, "300 K": 0.174, "400 K": 0.176, "500 K": 0.177, "600 K": 0.177}}, "run_times": ["r²SCAN+rVV10 relaxation, perturbation theory and Allen–Feldman sums in our DFT code (100 atoms): 462 s on 16 vCPUs (AMD EPYC)."]}